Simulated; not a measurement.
{"formula": "Lu4Hf3O12", "space_group": "P-1", "property": "point defect", "of": {"defect": "Lu on Hf's site", "site": ["Hf", "2i", 0.1509, 0.6039, 0.3291]}, "method": {"name": "r²SCAN supercell at one k-point, searched from several starting structures in PBEsol, corrected for its size, and set against HSE06's band edges", "program": "VASP 6.6.1, with our DFT code for the band edges and the permittivity, and pydefect 0.10.1 for the correction"}, "notes": ["The band edges are HSE06's, by our DFT code, 6.2 eV apart. Aligned by the mean electrostatic potential, HSE06's valence-band top lies 0.82 eV below r²SCAN's, and its conduction-band bottom 0.32 eV above r²SCAN's, whose gap is 5.06 eV with the supercell's settings. These values leave out spin–orbit coupling, which narrows the ground state's gap by 0.15 eV. Unless it is said below, a deep level stays put while those edges move, so its depth changes by that edge's shift.", "This Lu has no valence electron left to give once the defect's charge is −1, so at +1 the further holes are on the host's atoms. Only the nearest neighbours are listed, so longer bonds may be left out.", "The remaining notes are on the crystal's structure and ground state.", "The gap in r²SCAN is typically 20 to 30% too narrow, by our tests.", "With spin–orbit coupling a gap in r²SCAN is usually too narrow, so it needn't be nearer the real one than the gap without."], "caution": "Some of these results are doubtful; see the notes after them.", "values": {"stable_charges": null, "transition_levels": null}, "structure": {"cell": {"a": 6.237, "b": 6.259, "c": 6.438, "alpha": 99.86, "beta": 98.75, "gamma": 99.48}, "sites": [["Lu", "2i", 0.3063, 0.1349, 0.6112], ["Lu", "2i", 0.3882, 0.6986, 0.8662], ["Hf", "1a", 0, 0, 0], ["Hf", "2i", 0.1509, 0.6039, 0.3291], ["O", "2i", 0.0284, 0.6771, 0.8864], ["O", "2i", 0.0822, 0.9185, 0.3075], ["O", "2i", 0.1721, 0.4267, 0.5736], ["O", "2i", 0.3157, 0.0699, 0.941], ["O", "2i", 0.4142, 0.5812, 0.1787], ["O", "2i", 0.4149, 0.8116, 0.5681]], "relaxed_in": "r²SCAN", "starting_structure": "a guess, made by putting other elements into another crystal's structure, and relaxing or resizing it with learned potentials"}, "ground_state": {"method": "r²SCAN", "program": "our DFT code", "energy_above_hull_meV_per_atom": 0, "magnetic_order": "none"}, "notes_on_the_results": {"notes": ["Charges from +1 to −1 were calculated, in a supercell of 76 atoms whose images lie 9.5 Å apart. There, at one mean-value k-point, away from Γ, VASP relaxed ten defect structures with PBEsol, and then, with r²SCAN, the best at each charge that the defect held. A relaxation stops, often at its first step in the second functional, once it is predicted to gain under 4 meV more in the first or 8 meV in the second, and that gain is counted. One that runs out of steps may have up to 50 meV left. The size correction (after Kumagai and Oba) uses a static permittivity of 16.2 to 19.9 by axis. Of two sites it is on the one that is lowest at a charge of −1, by 0.32 eV in PBEsol. Its other charges were started only there, and on another site its levels may differ.", "The defect's levels aren't settled, since r²SCAN puts Lu's 4f levels so high that they make much of the valence-band top, and would take a hole that belongs elsewhere.", "What follows is what came out all the same, and none of it is settled. As the Fermi level rises through the gap, the defect's charge goes from +1 to 0, then −1. (+1/0) isn't settled: it comes out 0.42 eV above the valence-band top and 5.78 eV below the conduction-band bottom, but would move towards the trapped hole's level by as much as that one is too deep. The crossing (+1/−1) doesn't depend on that, and lies 0.70 eV above the valence-band top. (0/−1) lies 0.98 eV above the valence-band top and 5.22 eV below the conduction-band bottom: its hole traps itself on a single O (one with 4 Lu neighbours). That comes from the closed shell's own orbital, counted from the band edge, which avoids the self-interaction that spreads such a carrier. This level moves with that edge, so HSE06's shift is no part of its depth.", "At a charge of −1, it has 6 O at 2.15 to 2.28 Å, where Hf had 6 O at 2.04 to 2.19 Å. At a charge of +1, it has 6 O at 2.15 to 2.19 Å, where Hf had 6 O at 2.04 to 2.19 Å, and 2 O atoms have moved 0.8 Å off their sites, and two O have formed a bond of 1.50 Å. At a charge of 0 the defect has the trapped hole. 47% of its orbital is on one O, with 22% in all on two more O nearby. The first O's 4 bonds to Lu, of 2.16 to 2.28 Å, lengthen by between 0.05 and 0.10 Å.", "Formation energy, not settled: −0.41 eV with the Fermi level in mid-gap (1.28 eV at the valence-band top and −3.51 eV at the conduction-band bottom), under the conditions of growth that favour the defect most, with chemical potentials, counted from the elements at 0 K, of −8.00 eV for Lu and −9.34 eV for Hf, in equilibrium with O₂ gas at 1000 K and 1 bar and solid Lu₂O₃ from the Materials Project. Under the conditions that favour it least, it costs 2.53 eV more. Where the energy is below zero, the defect would form until it had moved the Fermi level.", "At a charge of 0 the defect can capture an electron from the conduction-band bottom, which frees 5.22 eV. Its luminescence isn't settled, since its levels aren't, so these numbers are only for information. The atoms then move, by 3.4 amu^½ Å in mass-weighted distance, and give 0.93 eV to phonons, so the emission peaks at 4.29 eV. Of that relaxation, 0.31 eV is the correction for the cell's size, mostly for the ions' polarisation beyond it. The motion and its forces are only those within the cell. By the forces that set off that motion, the phonons' mean energy is 50 meV, and so the Huang–Rhys factor is 19. That makes the band 0.51 eV wide at half its height in the cold, and 0.59 eV at 300 K. The two states' parabolas cross 4.9 eV up, which is the classical barrier to capture without light. Any error in HSE06's gap passes into these energies."], "on_the_method": {"known_error": "This sort of defect wasn't checked systematically, but donors' levels deeper than 0.1 eV were 0.4 eV from measured ones on average, and anion vacancies' 0.6 eV; formation energies were 0.5 eV off for Schottky and Frenkel pairs, nearly all in halides, and a like calculation of neutral oxygen vacancies was 0.8 eV off."}}, "run_times": {"this_property": ["Our DFT code, r²SCAN single point (19 atoms, 48 k-points): 23 s on 4 vCPUs (AMD EPYC).", "Our DFT code, HSE06 single point with band energies (19 atoms, 3×3×3 k-mesh, bands at 6 k-points): 2.7 min on 16 vCPUs (AMD EPYC).", "Our DFT code, r²SCAN single point with band energies (19 atoms, 100 k-points, bands at 4 k-points): 15 s on 16 vCPUs (AMD EPYC).", "Our DFT code, r²SCAN DFPT Γ-point phonons, permittivity and Born charges with their ground state (19 atoms, 48 k-points, further k-points of its own for the field's response): 81 s on 16 vCPUs (AMD EPYC).", "pydefect, finite-size charge corrections, 21 runs: 2 to 4 s each on 4 vCPUs (AMD EPYC), summing to 53 s.", "Its runs, timed or not, include those on the perfect crystal, and any on an element, but not those behind its hull of competing phases."]}}